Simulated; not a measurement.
{"formula": "MgHf2Pd3", "space_group": "P4/mmm", "property": "orbital make-up of the electronic states", "method": {"name": "r²SCAN, with Löwdin's projections of the states", "program": "our DFT code", "known_error": "In our tests on 61 crystals, our DFT code and VASP agreed within 0.05 eV on a centre and 1 point on a share nine times in ten, but another choice of orbitals often changes a share by 10 to 60% of itself, and typically moves a centre by 0.1 eV, or by 0.3 for an early metal's d and 0.7 for a metal's p."}, "notes": ["Our DFT code projects the states on free atoms' orbitals, made orthogonal by Löwdin's method, and our own script averages over energy, so counts and shares are approximate.", "A shell's centre is the mean energy of the middle 80% of its filled states, over all its element's atoms, and its marks are the means around their 10% and 90% points. Its count includes its share of the bonds, so a formally empty shell has one too.", "Energies are from the Fermi level, and states are counted down to −12 eV, or −17 for Hf 5d. A shell may have gaps between its marks, so its centre is a mean and needn't be a level. Weight in a distant band can pull a mark far out, and the centre too.", "Densities of states are of both spins, and are converged to about 5%, except beside narrow peaks and in dips. Those at the Fermi level are averaged over about 0.1 eV, so beside a steep edge they take in its tail.", "The rest of the states lies in shells that aren't named, such as most elements' outer s, or in no orbital, as between the atoms. Most metals' empty p shells aren't projected on, so their neighbours' counts and shares take in part of that weight.", "These states are calculated without spin–orbit coupling, which would split Hf 5d."], "values": {"filled_shells": {"Hf 5d": {"electrons_per_atom": 2.9, "centre_eV": -2.94, "lower_mark_eV": -5.2, "upper_mark_eV": -0.3}, "Pd 4d": {"electrons_per_atom": 9.3, "centre_eV": -3.91, "lower_mark_eV": -5.1, "upper_mark_eV": -2.5}}, "states_at_the_fermi_level_per_eV_per_atom": 0.66, "mean_states_per_eV_per_atom_in_ranges_from_the_fermi_level": {"−1.5 to 0 eV": 0.49, "−0.3 to 0 eV": 0.6, "0 to 0.3 eV": 0.73, "0 to 1.5 eV": 0.76}, "shares_at_the_fermi_level_percent": {"Hf 5d": 56, "Pd 4d": 18, "the rest": 26}, "states_at_the_fermi_level_per_eV_per_atom_of_its_element": {"Hf 5d": 1.11, "Pd 4d": 0.23}}, "structure": {"cell": {"a": 3.269, "c": 9.897}, "sites": [["Mg", "1a", 0, 0, 0], ["Hf", "2g", 0, 0, 0.3266], ["Pd", "1d", 0.5, 0.5, 0.5], ["Pd", "2h", 0.5, 0.5, 0.1682]], "relaxed_in": "r²SCAN", "starting_structure": "a calculated one from the Alexandria database"}, "ground_state": {"method": "r²SCAN", "program": "our DFT code", "energy_above_hull_meV_per_atom": 40, "magnetic_order": "none"}, "notes_on_the_results": {"notes": ["Within 1.5 eV of the Fermi level the density of states, per eV and atom and averaged over about 0.1 eV, is highest (1.06) at +0.45 eV. Within 1.5 eV of the Fermi level it is lowest (0.26) at −1.35 eV."]}, "run_times": {"this_property": ["Our DFT code, r²SCAN single point with density of states (6 atoms, 484 k-points, 2,800-point k-mesh for the density of states): 33 s on 4 vCPUs (AMD EPYC)."]}}